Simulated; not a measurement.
{"formula": "CuAm2(SO4)2(TeO3)2", "space_group": "P-1", "property": "electric field gradients and quadrupole couplings", "method": {"name": "r²SCAN+U (U = 3 eV on Cu)", "program": "dft", "known_error": "In our tests on 74 crystals, none a known magnet or with a U, 83 quadrupole couplings lay typically 10% from the measured ones, but small ones can be far off, and in four salts with nearly degenerate d orbitals Fe's Mössbauer splittings were mostly 1.6 to 3 times too large."}, "notes": ["The gradients are for atoms at rest. Vzz is the tensor's principal value of largest size. A coupling is the size of eQVzz/h, for the isotope's tabulated quadrupole moment Q (Stone, IAEA, INDC(NDS)-0833, 2021). A site's number counts its element's sites in the structure's order.", "Spin–orbit coupling is left out, which can move the gradients at and beside Am and Te. In our tests it moved some heavy elements' by next to nothing, and Bi's in Bi₂Se₃ by over half.", "The gradients are those of the magnetic state, whose order, uneven filling of the orbitals or slight distortion can give a site a gradient or an asymmetry that the structure's symmetry forbids. Where it makes a site's atoms differ, the largest is given. An NQR line leaves out the hyperfine field of that order, which would split it.", "The remaining notes are on the crystal's structure and ground state.", "Nearly all the compounds of Am from which the hull is built are copies of like elements' compounds, so a missing competing phase is likelier than usual.", "A partly filled 5f shell has several states in r²SCAN, and a calculation can end in one that is up to 0.1 eV per atom above the lowest, with another gap and another ranking of the magnetic orders. In our tests against measurement, r²SCAN bound trivalent americium too weakly, by about 0.8 eV for each Am atom, and tetravalent by 0.4. So it can make americium divalent where it really isn't.", "The ground state's moments on americium are the spins alone, without the orbital moments that spin–orbit coupling brings. In trivalent americium, the usual kind, the orbital moment cancels the spin, so americium may really have no moment.", "r²SCAN puts the filled 5f levels of americium too high and the empty ones too low, so the real gap may be much wider than r²SCAN's, as it was by 1.5 to 2 eV in our tests of three dioxides.", "The ground state's two gaps alone don't show whether spin–orbit coupling has inverted the bands.", "With spin–orbit coupling a gap in r²SCAN+U is usually too narrow, unless the bands are inverted, so it needn't be nearer the real one than the gap without.", "r²SCAN+U can choose the wrong magnetic order, or give one to a crystal that really has none."], "caution": "Some of these results are doubtful; see the notes after them.", "structure": {"cell": {"a": 5.234, "b": 8.061, "c": 8.281, "alpha": 61.58, "beta": 74.49, "gamma": 85.39}, "sites": [["Cu", "1a", 0, 0, 0], ["Am", "2i", 0.0676, 0.2514, 0.5175], ["Te", "2i", 0.4917, 0.7324, 0.1505], ["S", "2i", 0.2563, 0.7472, 0.7561], ["O", "2i", 0.1342, 0.7501, 0.9353], ["O", "2i", 0.1441, 0.5893, 0.7465], ["O", "2i", 0.1943, 0.9212, 0.5925], ["O", "2i", 0.2553, 0.9265, 0.1523], ["O", "2i", 0.2667, 0.5623, 0.3868], ["O", "2i", 0.2683, 0.1848, 0.7644], ["O", "2i", 0.4547, 0.2683, 0.2693]], "relaxed_in": "r²SCAN+U (U = 3 eV on Cu)", "starting_structure": "a guess, made by putting other elements into another crystal's structure, with its cell estimated from like compounds, by learned potentials and a fit to DFT's volumes"}, "values": {"sites": {"Cu": {"Vzz_1e21_V_per_m2": -17.9, "asymmetry": 0.24, "Vzz_axis": "at 88° to its shortest bond (to O)", "isotope": "63Cu", "quadrupole_coupling_size_MHz": 95.3, "highest_NQR_line_MHz": 48.1}, "Am": {"Vzz_1e21_V_per_m2": null}, "Te": {"Vzz_1e21_V_per_m2": -48.2, "asymmetry": 0.16}, "S": {"Vzz_1e21_V_per_m2": -1.73, "asymmetry": 0.99, "isotope": "33S", "quadrupole_coupling_size_MHz": 2.9, "highest_NQR_line_MHz": 1.67}, "O1": {"Vzz_1e21_V_per_m2": 13.0, "asymmetry": 0.06, "isotope": "17O", "quadrupole_coupling_size_MHz": 8.05, "highest_NQR_line_MHz": 2.41}, "O2": {"Vzz_1e21_V_per_m2": 12.7, "asymmetry": 0.24, "isotope": "17O", "quadrupole_coupling_size_MHz": 7.84, "highest_NQR_line_MHz": 2.33}, "O3": {"Vzz_1e21_V_per_m2": 13.1, "asymmetry": 0.17, "isotope": "17O", "quadrupole_coupling_size_MHz": 8.11, "highest_NQR_line_MHz": 2.42}, "O4": {"Vzz_1e21_V_per_m2": 9.65, "asymmetry": 0.35, "isotope": "17O", "quadrupole_coupling_size_MHz": 5.98, "highest_NQR_line_MHz": 1.75}, "O5": {"Vzz_1e21_V_per_m2": 10.2, "asymmetry": 0.05, "isotope": "17O", "quadrupole_coupling_size_MHz": 6.3, "highest_NQR_line_MHz": 1.89}, "O6": {"Vzz_1e21_V_per_m2": 9.88, "asymmetry": 0.73, "isotope": "17O", "quadrupole_coupling_size_MHz": 6.12, "highest_NQR_line_MHz": 1.69}, "O7": {"Vzz_1e21_V_per_m2": 13.4, "asymmetry": 0.08, "isotope": "17O", "quadrupole_coupling_size_MHz": 8.29, "highest_NQR_line_MHz": 2.48}}}, "ground_state": {"method": "r²SCAN+U", "program": "dft", "energy_above_hull_meV_per_atom": 0, "magnetic_order": "ferrimagnetic", "kind_of_order_is_decided_in_this_method": false}, "notes_on_the_results": {"notes": ["In 10²¹ V/m², Vzz comes out as +14.8 (asymmetry 0.64) at Am. That isn't given as a value, since the f shell may be partly filled, and this calculation can't be relied on for which of its orbitals are filled.", "By Löwdin's projections, Cu's d orbitals hold 9.26 electrons, and dxy + dx²−y² − (dxz + dyz)/2 − dz² is −0.66, with z along the axis of Vzz. These counts move charge from anions to cations, so they compare only between sites with like neighbours, and to about 0.03 electron. A positive imbalance makes Vzz more positive, but uneven p orbitals, which aren't counted, often outweigh it.", "Where the asymmetry is near 1, Vzz's sign and axis say little.", "The remaining notes are on the crystal's structure and ground state.", "The magnetic order is undecided, since the lowest states are too close to rank with confidence.", "The gap depends on the order: in r²SCAN+U and on the same k-points, another state, with opposed spins and no net moment, has a gap that is 0.09 eV wider.", "The electrons with a U may settle in several states, and this is the lowest that a search found in this cell."]}, "run_times": {"this_property": ["r²SCAN+U single point with electric field gradients (21 atoms, 160 k-points, spin-polarised): 2.5 min on 16 vCPUs (Intel Xeon).", "r²SCAN+U single point (21 atoms, 160 k-points, spin-polarised): 1.7 min on 16 vCPUs (AMD EPYC).", "Together these used 67 vCPU-minutes."]}}